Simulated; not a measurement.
{"material": "amorphous SiO₂/largely crystalline HfO₂ with an oxide layer of Ba, at 10.9×10¹⁴ cations/cm²", "family": "thinner and thicker dipole layers between amorphous silica and largely crystalline hafnia", "design": {"dopant": "Ba", "codopant": null, "share": 50, "cations": 12}, "added_cations_1e14_per_cm2": {"Ba": 10.88}, "method": "Learned potentials made this structure. NEP89 quenched the two films, and PET-MAD relaxed them, and then, with every mass set to 25 u, melted the middle of the stack at 5000 K, held it at 3200 K for 4.5 ps, cooled it to 1400 K in 9 ps and then to 100 K, and relaxed it. r²SCAN at 500 eV (PAW, Γ point, dipole correction) then relaxed it for up to 12 steps, towards 0.12 eV/Å. Atoms tagged 0 stayed where the potentials put them, and those tagged 2 moved as one body. The undoped stacks' and crystalline oxides' values were calculated beforehand in the DFT code, with the same PAW files. A threshold shift is the vacuum step of a blank, which is the same stack with a layer of HfO₂, less this stack's. The blank's layer has as many cations as this one. What HSE06 adds to the blank is taken from a blank with eight. No cell was tested for whether bonds still join the silica to the hafnia.", "check_against_measurements": "At this dose the method failed its check. With La, Al and Y, mean shifts from the blank were 0.37 V off, where predicting no shift gives 0.29, though the three came out in the measured order. From the stack with no layer, which wasn't the check's zero, they were 0.20 V off. The measured values were interpolated or scaled from other doses, and the other elements and quantities are unchecked at this one. No measured shift was compared for Ba.", "limits": "There is no silicon channel, gate metal or fixed charge, and the layer was put at the interface by hand. The potentials have no explicit long-range electrostatics. PET-MAD's energies favour large dipoles more than r²SCAN's do, so it probably exaggerates differences between layers. The slab's free faces can set its gap. The melt's height is fixed by an assumed volume for each oxide, which the added thickness mostly repeats.", "note": "This is one small glass. Its step scatters from glass to glass by 0.6 to 1.2 V, depending on the layer, so only the mean of many is a prediction. A state's shares are as the DFT code divides it among the atoms, and another division would give other shares.", "zero_of_the_shifts": "The blank only adds HfO₂ to HfO₂, which should shift nothing, yet its vacuum step lies 0.41 ± 0.05 V from that of the stack with no layer, for an unknown cause. So the zero of these shifts is unsure by about that much, and those from the blank were mostly more negative than the measured ones.", "threshold_shift_of_all_cells_V": {"mean": -1.905, "standard_error": 0.092, "cells": 128, "mean_from_the_stack_with_no_layer": -1.495}, "r2SCAN": {"vacuum_step_hafnia_less_silica_eV": -1.976, "slab_gap_eV": 1.971, "highest_filled_state_shares": {"O": 0.93, "Si": 0.07, "Hf": 0.0, "Ba": 0.0}, "lowest_empty_state_shares": {"O": 0.39, "Si": 0.0, "Hf": 0.61, "Ba": 0.0}, "threshold_shift_V": 0.637, "largest_force_left_eV_per_angstrom": 0.084, "dopants": {"Ba": {"effective_coordination_number": 5.05, "oxygen_bond_angstrom": 2.674, "share_of_its_oxygens_on_Si": 0.7, "share_of_its_oxygens_on_Hf": 0.25}}, "Si_O_Si_bridges": 41, "oxygens_on_one_Si": 14, "O_O_bonds": 0}, "structure_from_the_learned_potentials": {"cell_angstrom": [10.5, 10.5, 31.0], "elements": "O O O O O O O O O O Si O O Si O Si O Si Si Si O O Si O Si Si O O O O O O O O O Si Si Si Si O O O O Si Si Si Si O O O O O O Si O Si Si Si O Si Si O O O Si O O O O O O O Hf O O Hf O O O Hf Hf O Hf O Hf Hf Hf Hf O Hf O O Hf O O O Hf Hf Hf O O O O O O O O O O O O Hf Hf O Hf Hf O O O Hf O O Hf O O O O O Hf O O O O O O Hf O O Hf O O O O Hf O Ba Ba Ba Ba Ba O Ba O O O Ba O Ba O Ba O O O Ba Ba O O Ba", "tags": "000000101001100110010111001110000001011111110011010100101011101010111111111211222211112211212122112222211112221211221211111121212122122122112222111111111111111111111111", "positions_angstrom": [[5.554, 1.892, 6.195], [6.562, 4.452, 5.686], [10.26, 9.547, 7.632], [0.335, 1.472, 8.751], [4.855, 10.169, 7.559], [3.696, 0.195, 5.218], [0.332, 4.383, 9.949], [0.95, 10.071, 5.305], [0.428, 10.206, 14.341], [6.982, 8.707, 7.66], [5.445, 3.518, 6.489], [6.96, 6.373, 14.963], [4.156, 2.682, 11.664], [2.313, 3.588, 6.122], [0.058, 5.784, 7.898], [2.987, 7.594, 8.731], [9.231, 0.538, 12.586], [0.138, 5.9, 6.283], [1.889, 1.726, 8.354], [3.15, 9.031, 11.592], [4.656, 7.613, 8.464], [2.47, 6.022, 9.167], [1.318, 8.813, 14.22], [8.132, 3.741, 9.339], [2.177, 0.62, 5.679], [10.296, 10.442, 8.961], [4.399, 5.71, 14.383], [1.755, 1.895, 12.402], [9.573, 2.66, 11.251], [8.821, 9.131, 5.602], [3.919, 3.954, 6.031], [5.776, 3.847, 8.079], [0.394, 7.495, 5.933], [2.238, 0.575, 7.287], [6.264, 9.827, 5.419], [6.032, 8.717, 11.568], [7.304, 8.705, 6.047], [2.975, 1.639, 11.385], [0.812, 5.865, 9.331], [8.593, 5.199, 11.367], [8.808, 0.387, 9.834], [6.188, 5.312, 10.176], [3.558, 0.11, 11.601], [1.531, 2.634, 13.872], [7.601, 5.665, 6.129], [6.919, 4.729, 8.883], [8.674, 1.291, 11.233], [2.02, 8.736, 12.708], [7.612, 5.646, 7.751], [0.315, 6.847, 10.439], [9.173, 5.46, 5.682], [7.171, 1.752, 11.459], [2.057, 3.175, 7.67], [10.387, 9.056, 6.089], [2.246, 8.206, 7.532], [5.102, 0.3, 6.075], [5.954, 5.254, 14.389], [5.566, 8.991, 8.425], [1.605, 4.239, 13.726], [9.728, 0.796, 14.135], [9.347, 4.002, 10.427], [7.103, 7.134, 5.592], [2.898, 8.379, 10.179], [1.957, 2.213, 5.256], [7.049, 5.747, 11.499], [1.336, 4.87, 5.772], [5.88, 9.378, 10.001], [6.336, 5.053, 12.747], [0.588, 9.78, 10.144], [7.015, 7.365, 11.457], [2.759, 1.705, 9.737], [6.632, 9.671, 12.638], [4.885, 2.586, 19.995], [8.086, 3.098, 18.368], [8.325, 6.96, 22.081], [1.369, 7.154, 24.249], [6.731, 6.661, 19.919], [8.454, 4.454, 21.831], [8.368, 5.788, 25.725], [10.119, 4.489, 25.354], [4.871, 1.905, 24.252], [4.871, 5.785, 25.721], [10.126, 5.636, 21.535], [8.361, 1.685, 22.122], [1.433, 3.071, 20.199], [8.211, 8.153, 20.153], [6.617, 9.737, 25.351], [6.622, 4.492, 25.352], [10.087, 4.285, 19.965], [6.78, 0.296, 21.635], [6.617, 8.265, 23.959], [1.403, 1.71, 22.132], [1.368, 1.903, 24.253], [1.402, 6.949, 22.11], [1.368, 8.594, 25.774], [8.367, 0.536, 25.728], [4.868, 7.823, 19.852], [10.152, 0.562, 21.668], [10.117, 9.739, 25.352], [3.12, 3.014, 23.968], [10.119, 3.015, 23.966], [8.366, 8.594, 25.771], [4.872, 3.345, 25.778], [6.279, 9.117, 20.678], [8.304, 8.705, 18.334], [4.886, 6.557, 22.005], [3.507, 3.943, 20.676], [4.865, 0.536, 25.724], [10.119, 8.264, 23.962], [3.119, 8.266, 23.962], [2.993, 1.467, 20.012], [8.368, 7.153, 24.247], [3.002, 5.604, 21.663], [10.134, 7.22, 20.124], [4.868, 7.153, 24.247], [3.12, 4.489, 25.354], [10.168, 1.751, 20.072], [1.37, 5.784, 25.722], [3.033, 6.709, 19.959], [6.758, 5.587, 21.666], [1.776, 3.353, 18.333], [6.327, 3.958, 20.572], [1.569, 8.185, 20.219], [1.414, 8.965, 18.509], [8.37, 3.346, 25.779], [9.546, 5.352, 16.515], [10.116, 5.736, 23.766], [3.514, 9.166, 20.673], [8.369, 1.902, 24.254], [4.876, 1.265, 21.985], [1.368, 3.343, 25.782], [3.111, 0.487, 23.767], [4.875, 2.609, 18.11], [3.119, 5.738, 23.768], [10.114, 0.487, 23.769], [2.976, 0.343, 21.624], [4.868, 8.593, 25.775], [6.616, 0.487, 23.768], [8.397, 3.028, 20.279], [8.653, 9.77, 21.299], [1.366, 0.534, 25.726], [6.62, 5.737, 23.764], [6.622, 3.016, 23.965], [3.117, 9.74, 25.352], [5.215, 0.172, 15.901], [5.993, 1.486, 13.835], [3.029, 0.269, 17.144], [9.701, 8.524, 11.68], [10.295, 7.805, 16.95], [10.19, 3.017, 17.014], [1.3, 4.466, 21.753], [3.526, 4.031, 16.407], [0.22, 7.627, 14.217], [6.731, 1.434, 20.051], [8.588, 0.792, 15.243], [5.005, 8.289, 15.228], [6.112, 3.869, 15.202], [7.071, 0.583, 17.465], [4.533, 8.215, 12.071], [3.253, 5.267, 12.058], [2.429, 2.113, 15.103], [10.432, 2.299, 14.222], [4.922, 8.09, 18.004], [9.672, 5.319, 14.078], [5.633, 1.631, 9.679], [1.143, 9.738, 21.462], [2.377, 8.784, 15.401], [7.216, 5.33, 17.44]]}, "structure_after_r2SCAN": {"cell_angstrom": [10.5, 10.5, 31.0], "elements": "O O O O O O O O O O Si O O Si O Si O Si Si Si O O Si O Si Si O O O O O O O O O Si Si Si Si O O O O Si Si Si Si O O O O O O Si O Si Si Si O Si Si O O O Si O O O O O O O Hf O O Hf O O O Hf Hf O Hf O Hf Hf Hf Hf O Hf O O Hf O O O Hf Hf Hf O O O O O O O O O O O O Hf Hf O Hf Hf O O O Hf O O Hf O O O O O Hf O O O O O O Hf O O Hf O O O O Hf O Ba Ba Ba Ba Ba O Ba O O O Ba O Ba O Ba O O O Ba Ba O O Ba", "tags": "000000101001100110010111001110000001011111110011010100101011101010111111111211222211112211212122112222211112221211221211111121212122122122112222111111111111111111111111", "positions_angstrom": [[5.554, 1.892, 6.195], [6.562, 4.452, 5.686], [10.26, 9.547, 7.632], [0.335, 1.472, 8.751], [4.855, 10.169, 7.559], [3.696, 0.195, 5.218], [0.346, 4.255, 9.81], [0.95, 10.071, 5.305], [0.483, 10.089, 14.31], [6.982, 8.707, 7.66], [5.445, 3.518, 6.489], [7.108, 6.278, 14.866], [4.238, 2.604, 11.623], [2.313, 3.588, 6.122], [0.058, 5.784, 7.898], [2.989, 7.558, 8.641], [9.338, 0.435, 12.495], [0.138, 5.9, 6.283], [1.889, 1.726, 8.354], [3.202, 8.965, 11.489], [4.656, 7.613, 8.464], [2.525, 5.95, 9.02], [1.41, 8.725, 14.135], [8.097, 3.676, 9.31], [2.177, 0.62, 5.679], [10.296, 10.442, 8.961], [4.53, 5.654, 14.257], [1.827, 1.726, 12.29], [9.561, 2.644, 11.24], [8.821, 9.131, 5.602], [3.919, 3.954, 6.031], [5.776, 3.847, 8.079], [0.394, 7.495, 5.933], [2.238, 0.575, 7.287], [6.264, 9.827, 5.419], [6.066, 8.678, 11.539], [7.304, 8.705, 6.047], [3.076, 1.555, 11.302], [0.895, 5.755, 9.294], [8.666, 5.218, 11.216], [8.819, 0.37, 9.792], [6.196, 5.336, 10.16], [3.675, 0.026, 11.454], [1.674, 2.527, 13.723], [7.601, 5.665, 6.129], [6.919, 4.729, 8.883], [8.712, 1.238, 11.21], [2.093, 8.748, 12.63], [7.612, 5.646, 7.751], [0.555, 6.629, 10.561], [9.173, 5.46, 5.682], [7.207, 1.656, 11.472], [2.057, 3.175, 7.67], [10.387, 9.056, 6.089], [2.266, 8.207, 7.464], [5.102, 0.3, 6.075], [6.081, 5.187, 14.282], [5.566, 8.991, 8.425], [1.745, 4.122, 13.53], [9.832, 0.712, 14.035], [9.366, 3.944, 10.336], [7.103, 7.134, 5.592], [2.864, 8.282, 10.122], [1.957, 2.213, 5.256], [7.127, 5.739, 11.441], [1.336, 4.87, 5.772], [5.932, 9.36, 9.994], [6.49, 4.957, 12.669], [0.605, 9.757, 10.122], [7.087, 7.352, 11.438], [2.825, 1.684, 9.677], [6.607, 9.585, 12.683], [5.326, 2.313, 19.762], [8.456, 2.797, 18.199], [8.786, 6.638, 21.865], [1.835, 6.79, 24.028], [7.172, 6.345, 19.693], [8.911, 4.145, 21.601], [8.834, 5.424, 25.504], [10.585, 4.125, 25.133], [5.337, 1.541, 24.032], [5.337, 5.421, 25.501], [10.58, 5.315, 21.299], [8.815, 1.356, 21.905], [1.866, 2.739, 20.003], [8.66, 7.838, 19.93], [7.083, 9.374, 25.13], [7.088, 4.128, 25.131], [10.544, 3.956, 19.744], [7.23, -0.021, 21.411], [7.083, 7.901, 23.739], [1.865, 1.39, 21.904], [1.834, 1.539, 24.033], [1.867, 6.623, 21.895], [1.834, 8.23, 25.554], [8.833, 0.172, 25.508], [5.325, 7.531, 19.636], [10.609, 0.23, 21.444], [10.583, 9.375, 25.132], [3.586, 2.65, 23.747], [10.585, 2.651, 23.745], [8.832, 8.23, 25.551], [5.338, 2.981, 25.558], [6.738, 8.795, 20.483], [8.75, 8.43, 18.141], [5.34, 6.23, 21.81], [3.931, 3.628, 20.462], [5.331, 0.172, 25.503], [10.585, 7.901, 23.741], [3.585, 7.902, 23.741], [3.48, 1.135, 19.782], [8.834, 6.789, 24.026], [3.46, 5.29, 21.437], [10.594, 6.899, 19.901], [5.334, 6.789, 24.027], [3.586, 4.125, 25.134], [10.612, 1.418, 19.851], [1.836, 5.42, 25.502], [3.499, 6.391, 19.725], [7.211, 5.281, 21.447], [2.181, 2.951, 18.126], [6.765, 3.64, 20.413], [2.032, 7.878, 20.019], [1.83, 8.722, 18.359], [8.836, 2.982, 25.558], [9.821, 5.042, 16.303], [10.582, 5.372, 23.546], [3.97, 8.838, 20.495], [8.835, 1.538, 24.033], [5.334, 0.939, 21.808], [1.834, 2.979, 25.561], [3.577, 0.123, 23.547], [5.318, 2.554, 17.91], [3.585, 5.374, 23.547], [10.58, 0.123, 23.548], [3.447, 0.025, 21.403], [5.334, 8.229, 25.554], [7.082, 0.123, 23.547], [8.83, 2.706, 20.078], [9.11, 9.464, 21.052], [1.832, 0.17, 25.506], [7.086, 5.373, 23.544], [7.088, 2.652, 23.744], [3.583, 9.376, 25.132], [5.345, 0.054, 15.823], [5.97, 1.439, 13.768], [3.17, 0.186, 16.997], [9.803, 8.394, 11.611], [10.73, 7.419, 16.83], [10.516, 2.733, 16.842], [1.75, 4.156, 21.533], [3.76, 3.906, 16.249], [0.363, 7.493, 14.106], [7.138, 1.111, 19.834], [8.68, 0.774, 15.122], [5.18, 8.211, 15.03], [6.213, 3.794, 15.084], [7.327, 0.231, 17.267], [4.569, 8.114, 11.961], [3.333, 5.274, 11.896], [2.612, 2.021, 14.929], [10.583, 2.193, 14.111], [5.374, 7.879, 17.817], [9.822, 5.14, 13.86], [5.738, 1.604, 9.621], [1.606, 9.424, 21.26], [2.484, 8.668, 15.305], [7.465, 4.992, 17.229]]}, "run_times": ["melt and quench of 2 cells with the learned potential PET-MAD, 64 runs (168 atoms): 2,013 to 5,289 s each on 4 vCPUs (AMD EPYC, Intel Xeon).", "r²SCAN relaxation, 127 runs (168 atoms): 137 to 1,746 s each on 16 vCPUs (AMD EPYC, Intel Xeon).", "HSE06 single point, 4 runs (168 atoms): 495 to 1,125 s each on 16 vCPUs (AMD EPYC, Intel Xeon).", "r²SCAN relaxation (168 atoms): 643 s on 16 vCPUs (AMD EPYC)."]}